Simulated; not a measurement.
{"formula": "Cu2Au6Zn", "space_group": "C2/m", "property": "optical response and colour of a metal", "method": {"name": "r²SCAN", "program": "dft", "known_error": "In our tests on 21 metals, its reflectance near 633 nm missed the measured one by 4 percentage points in the median, but by 19 to 28 in copper, TiN and AuAl₂, and in an earlier test by 38 in VN."}, "notes": ["The spectrum is that of independent particles, without local fields or spin–orbit coupling. The free electrons' damping isn't calculated, but taken as 0.1 eV. The transitions between bands are smeared by 0.1 eV, and their lifetimes, which would smooth peaks and dips, are left out.", "A reflectance is a flat surface's at normal incidence, and the colour is that of its mirror reflection in daylight. They and ε are means over polarisations. The film is free-standing and has that mean ε, and the sunlight is AM1.5G. The sphere is far smaller than the wavelength, and a value for a range is a mean over photon energy.", "r²SCAN puts the filled d bands of Cu and Au too high, so any transitions from them begin too low, in a true metal by some tenths of an eV.", "The lowest plasmon is taken as the first energy at which ε₁ rises through zero with an ε₂ under 2, or under 5 if that zero is sharp."], "caution": "The crystal's structure or ground state is in some doubt; see the notes after the results.", "structure": {"cell": {"a": 8.674, "b": 4.048, "c": 8.387, "beta": 104.08}, "sites": [["Cu", "4i", 0.3231, 0, 0.7709], ["Au", "4i", 0.0032, 0, 0.314], ["Au", "4i", 0.3346, 0, 0.4428], ["Au", "4i", 0.3397, 0, 0.0976], ["Zn", "2a", 0, 0, 0]], "relaxed_in": "r²SCAN", "starting_structure": "a calculated one from the Alexandria database"}, "values": {"unscreened_plasma_energy_of_free_electrons_eV": 7.52, "least_unscreened_plasma_energy_over_polarisations_eV": 6.52, "polarisation_of_plasmon_and_onset": "in the direction in which the crystal conducts best", "lowest_plasmon_eV": null, "interband_onset_eV": null, "reflectance_percent": {"450 nm": 49, "550 nm": 65, "633 nm": 81, "650 nm": 84}, "permittivity_at_633_nm": {"ε1": -12, "ε2": 5.4}, "interband_ε2": {"0.5 eV": 81, "0.75 eV": 61, "1 eV": 26, "1.25 eV": 11, "1.5 eV": 5.9, "2 eV": 4.9, "3 eV": 8.0, "5 eV": 4.9}, "plasmonic_quality_−ε1/ε2_at_633_nm": 2.3, "colour_CIELAB": {"L*": 85, "a*": 5, "b*": 16, "C*": 17}, "sunlight_absorbed_by_an_opaque_piece_percent": 21, "daylight_through_a_10_nm_film_percent": 46, "width_of_hyperbolic_range_eV": 0.0, "absorption_of_a_small_sphere_in_water_um2_per_um3": {"400 to 700 nm": 29, "700 to 1350 nm": 1.3}, "mean_interband_ε2_from_800_to_2500_nm": 33}, "ground_state": {"method": "r²SCAN", "program": "dft", "energy_above_hull_meV_per_atom": 13, "magnetic_order": "none"}, "notes_on_the_results": {"notes": ["The free electrons' plasma energy is 7.52 eV (8.0 at 3° from a, 8.0 along b and 6.5 nearly perpendicular to the ab plane). The plasmon is given for light polarised in the direction in which the crystal conducts best. That polarisation's ε₁ first rises through zero at 5.91 eV, but with an ε₂ of 4.5 that is too damped to count as a plasmon. With such a loss a zero counts only if its width is under a fifth of its energy, and this one's width is more than that energy. That polarisation has no plasmon up to 21 eV.", "Up to 8 eV, the mean ε₂ of the transitions between bands has a local peak of 8.0 at 3.1 eV. For light polarised in the direction in which the crystal conducts best, the ε₂ of the transitions between bands is already over 1 at 0.3 eV, the lowest energy that is looked at, so no onset is given.", "At 633 nm, depending on the polarisation, the reflectance runs from 78 to 83%, a contrast of 4 points by the unrounded values.", "The absorption of a small sphere of it in water has no strong, clear peak between 0.5 and 5 eV, but rises to 82 μm² per μm³ by 5 eV. The sphere's plasmon needs ε₁ near −3.5 and a small ε₂.", "From 5.60 eV to 6.15 eV, ε₁ is negative for one polarisation and positive for another. But to count as hyperbolic it has to be larger in size than ε₂ in both, and no such range is 0.05 eV wide. Within that stretch it comes nearest at 6.03 eV, where ε is −0.09 + 4.2i at 31° from c and 0.10 + 4.5i at 17° from a.", "The remaining notes are on the crystal's structure and ground state.", "The crystal lies 13 meV per atom above another structure of this formula, one built by analogy with a form of Pd₆Cu₂Zn, in space group Fmmm."]}, "run_times": {"this_property": ["r²SCAN single point with independent-particle optics (9 atoms, 480 k-points, 240-point k-mesh for the optics, 128 bands, k·p interpolation between the k-points): 83 s on 16 vCPUs (Intel Xeon)."]}}